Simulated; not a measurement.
{"formula": "K2NpTa3O12", "space_group": "R-3m", "property": "refractive index and optical absorption", "method": {"name": "r²SCAN by independent particles, moved to HSE06's gap, without excitons, local fields, phonons or spin–orbit coupling", "program": "dft", "known_error": "In our tests on 54 crystals with direct gaps over 1.2 eV, it missed the refractive index measured below the gap by 3% on average, while Abbe numbers were about a quarter too high, and absorption near the edge was often only half the measured."}, "notes": ["The onsets share the error of HSE06's gap. In our three tests on gaps that end in an empty f level, HSE06 without spin–orbit coupling lay 0 to 1.1 eV above the measured optical gap.", "Coordinates of k are in the reciprocal axes of the conventional cell.", "The remaining notes are on the crystal's structure and ground state.", "Where empty 5f levels set the gap, that in r²SCAN can be far narrower than a hybrid functional's, and we haven't tested it against measurement.", "With spin–orbit coupling a gap in r²SCAN is usually too narrow, so it needn't be nearer the real one than the gap without."], "caution": "Some of these results are doubtful; see the notes after them.", "values": {"refractive_index_at_long_wavelengths": 2.02, "electronic_permittivity": 4.08, "refractive_index_at_589_nm": 2.1, "refractive_index_at_589_nm_by_polarisation": {"across c": 2.1, "along c": 2.12}, "birefringence_at_long_wavelengths": 0.008, "birefringence_at_589_nm": 0.02, "abbe_number": null, "onset_of_direct_absorption_at_1_per_μm_eV": 3.45, "onset_above_band_gap_eV": 0.9, "onset_of_direct_absorption_at_10_per_μm_eV": 3.86, "direct_absorption_at_589_nm_per_μm": 0, "efficiency_of_an_ideal_solar_cell_0.5_μm_thick_by_direct_absorption_percent": 1.3}, "structure": {"cell": {"a": 7.374, "c": 18.789}, "sites": [["K", "6c", 0, 0, 0.4035], ["Np", "3a", 0, 0, 0], ["Ta", "9d", 0.5, 0, 0.5], ["O", "18h", 0.1265, 0.8735, 0.1852], ["O", "18h", 0.1273, 0.8727, 0.9375]], "relaxed_in": "r²SCAN", "starting_structure": "a calculated one from the Alexandria database"}, "ground_state": {"method": "r²SCAN", "program": "dft", "energy_above_hull_meV_per_atom": 76, "magnetic_order": "none"}, "notes_on_the_results": {"notes": ["Every transition is moved up by 1.60 eV, which makes the least direct gap 2.55 eV, as in HSE06. That is also its band gap, to within 0.02 eV.", "The transition across r²SCAN's least direct gap, at a point near k = (0.11, 0.03, 1.5), is forbidden or nearly so: its Kane energy 2|p|²/m is under 0.01 eV. The first transition at that point whose mean Kane energy is 1 eV or more lies 2.75 eV higher.", "Direct absorption that is under 1 per μm, but can still matter in a thick piece, begins at the least direct gap of 2.55 eV.", "The polarisations' onsets lie close together: their spread, from where one reaches 1 per μm to where all do, is 0.05 eV.", "Up to 10 eV, the mean ε₂, smoothed by 0.1 eV, has peaks of 4.1 at 4.1 eV, 2.7 at 5.8 eV and 7.4 at 7.2 eV.", "The mean index rises by 0.0713 from 656 to 486 nm, for an Abbe number of 15.5, which doesn't count, since the crystal absorbs at or near those wavelengths.", "Sunlight (AM1.5G) offers 5.7 mA/cm² above the band gap of 2.54 eV, of which a film 500 nm thick on a mirror, with no reflection at its front, absorbs 0.7. With only the radiative loss of a perfect absorber with that gap, a film's efficiency would be 1.3%. That is as uncertain as the absorption near the edge.", "The shift exceeds the gap that it corrects, so the strength of the absorption near the edge is uncertain. With an empty 5f shell, the real absorption can begin far under HSE06's gap. UO₃'s begins about 1 eV under it (Wei et al., Chem. Sci. 16, 6744, 2025), and uranyl salts absorb from 2.5 eV (Skrodzki et al., Sci. Rep. 8, 11629, 2018), though our HSE06 gives UO₂F₂ a gap of 5.0 eV. If p, d or f levels of Np form a band edge, spin–orbit coupling mixes them, which can brighten a weak or forbidden transition, though not one that parity forbids. r²SCAN misplaces the f levels of Np, so the transitions from or to them are unreliable.", "Spin–orbit coupling, which is left out, narrows the least direct gap by 0.28 eV, and may move the onsets by as much."]}, "run_times": {"this_property": ["HSE06 single point with band energies (18 atoms, 4×4×4 k-mesh, bands at 1 k-point): 1.8 min on 16 vCPUs (Intel Xeon).", "r²SCAN single point with independent-particle optics, 2 runs (18 atoms, 5×5×5 k-mesh): 44 s (1 k-point for the optics, 52 empty bands) and 31 min (88 empty bands, k·p interpolation between the k-points) on 4 vCPUs (Intel Xeon).", "Together these used 2.6 vCPU-hours."]}}